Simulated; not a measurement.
{"formula": "ZrO2", "space_group": "P2_1/c", "property": "point defect", "of": {"defect": "Al on Zr's site"}, "method": {"name": "r²SCAN supercell at one k-point, searched from several starting structures in PBEsol, relaxed in VASP, given its energies by single points in our DFT code, corrected for its size, and set against HSE06's band edges", "program": "VASP 6.6.1 for the supercells' structures, with our DFT code for their energies, our DFT code for the band edges and the permittivity, and pydefect 0.10.1 for the correction", "known_error": "Twenty-four acceptors' levels were 0.26 eV from measured ones on average, and mostly too deep, and localised holes were up to 0.8 eV too deep; formation energies were 0.5 eV off for Schottky and Frenkel pairs, nearly all in halides, and a like calculation of neutral oxygen vacancies was 0.8 eV off. All those tests but the oxygen vacancies' had VASP's energies for the supercells, and not our DFT code's. The cells weren't relaxed again in our DFT code, which would usually change the energies only slightly. A capture's relaxation and emission peak are more sensitive to that."}, "notes": ["Charges from +3 to −1 were calculated, in a supercell of 72 atoms whose images lie 9.6 Å apart. There, at one mean-value k-point, away from Γ, VASP relaxed 17 defect structures with PBEsol, and then, with r²SCAN, the best at each charge that the defect held. A relaxation stops, often at its first step in the second functional, once it is predicted to gain under 4 meV more in the first or 8 meV in the second, and that gain is counted. One that runs out of steps may have up to 50 meV left. The size correction (after Kumagai and Oba) uses a static permittivity of 17 to 23 by axis.", "The remaining notes are on the crystal's structure and ground state.", "The gap in r²SCAN is typically 20 to 30% too narrow, by our tests."], "caution": "Some of these results are doubtful; see the notes after them.", "structure": {"cell": {"a": 5.154, "b": 5.226, "c": 5.331, "beta": 99.41}, "sites": [["Zr", "4e", 0.2239, 0.0421, 0.2903], ["O", "4e", 0.0503, 0.7573, 0.0222], ["O", "4e", 0.4311, 0.1671, 0.6554]], "relaxed_in": "r²SCAN", "starting_structure": "a calculated one from the Open Quantum Materials Database"}, "values": {"host_band_gap_eV": 5.21, "stable_charges": null, "transition_levels": [{"charges": "+2/0", "above_valence_band_eV": null, "below_conduction_band_eV": null}, {"charges": "0/-1", "above_valence_band_eV": null, "below_conduction_band_eV": null}], "formation_energy_with_fermi_level_at_valence_band_top_eV": {"+2": null, "+1": null, "0": 2.75, "-1": 3.86}, "formation_energy_with_fermi_level_in_mid_gap_eV": 1.26, "growth_for_these_energies": {"favours_the_defect": "most", "chemical_potentials_from_elements_at_0_K_eV": {"Al": -6.62, "Zr": -9.03}, "in_equilibrium_with": ["O₂ gas at 1000 K and 1 bar", "solid Al₂O₃ from the Materials Project"]}, "unpaired_electrons": {"+2": null, "0": 1, "-1": 0}, "capture_of_a_carrier": {"charge_before": 0, "captures": "electron", "zero_phonon_line_eV": 4.09, "relaxation_energy_eV": 1.19, "mean_phonon_energy_meV": 52, "huang_rhys_factor": 22.8, "classical_barrier_to_nonradiative_capture_eV": 1.78, "emission_peak_if_radiative_eV": 2.91, "emission_width_at_300_K_eV": 0.67}}, "ground_state": {"method": "r²SCAN", "program": "our DFT code", "energy_above_hull_meV_per_atom": 0, "magnetic_order": "none"}, "notes_on_the_results": {"notes": ["Aligned by the mean electrostatic potential, HSE06's valence-band top lies 0.70 eV below r²SCAN's, and its conduction-band bottom 0.36 eV above r²SCAN's, whose gap is 4.15 eV with the supercell's settings. Unless it is said below, a deep level stays put while those edges move, so its depth changes by that edge's shift.", "The formation energies and levels are from single points in our DFT code with r²SCAN, at the same k-point, on the structures that VASP relaxed: the perfect cell's and the defect's at charges of +3, +2, +1, 0 and −1, and also as the trapped hole distorts it. The elements' energies are our DFT code's too, as the chemical potentials are. The structures, the spins, the orbitals that decide which states count and the relaxation that follows a capture are VASP's. So are r²SCAN's own gap and band edges above, and the energy by which the perfect crystal traps a carrier, which therefore compares only roughly with the energies here.", "The level (+2/0) isn't settled, since if the localised hole comes out too deep, it comes out too near the valence band. At the level (0/−1) the hole is localised on a single O (one with 1 Al and 2 Zr neighbours). Its energy is taken from the orbital that it empties, in the distorted cell with that orbital filled, since r²SCAN would spread it out, and moves with the valence-band top from r²SCAN to HSE06.", "At a charge of −1, it has 6 O at 1.87 to 2.21 Å, where Zr had 7 O at 2.05 to 2.27 Å (of which 1 O is now 2.82 Å away). At a charge of +2, with one unpaired electron and 72% of the atoms' spin on two O, it has 6 O at 1.84 to 2.04 Å, where Zr had 7 O at 2.05 to 2.27 Å (of which 1 O is now 2.61 Å away), and lies 0.5 Å off the site, and one O atom has moved 0.9 Å off its site, and two O have formed a bond of 1.41 Å. At a charge of 0 the defect has the localised hole. 77% of its orbital is on one O. The O's bond to Al, of 1.94 Å, lengthens by 0.10 Å, and its 2 bonds to Zr, of 2.11 to 2.16 Å, lengthen by between 0.15 and 0.23 Å.", "At a charge of 0 the defect can capture an electron from the conduction-band bottom, which frees 4.09 eV. The atoms then move, by 2.4 amu^½ Å in mass-weighted distance, and give 1.19 eV to phonons, so the emission peaks at 2.91 eV. Of that relaxation, 0.33 eV is the correction for the cell's size, mostly for the ions' polarisation beyond it. The motion and its forces are only those within the cell. By the forces that set off that motion, the phonons' mean energy is 52 meV, and so the Huang–Rhys factor is 23. That makes the band 0.58 eV wide at half its height in the cold, and 0.67 eV at 300 K. The two states' parabolas cross 1.8 eV up, which is the classical barrier to capture without light. Any error in HSE06's gap passes into these energies. Stiff modes rule the phonons' mean energy, so the Huang–Rhys factor is a lower bound. In our tests in GaN, this method's emission peaks were 0.15 to 0.9 eV too low.", "By this method a hole also traps itself in the perfect crystal, by 0.36 eV, so no more than the rest of its depth binds it to the defect.", "O₂ is taken as no richer than at 1000 K and 1 bar, and all else is at 0 K. With the Fermi level less than 1.35 eV below the conduction-band bottom its energy is below zero, so it would form until it had pushed the Fermi level back.", "Only the nearest neighbours are listed, so longer bonds may be left out. HSE06 often makes so wide a gap too narrow, by a few tenths of an eV or, in the widest, by over 2 eV, so levels may lie further from one edge or both than is given, and one just inside the true gap may be missed. The edges' error also passes into the formation energies of charged states, and of those with a shallow or localised carrier.", "With two or more holes, this defect may have a lower structure than the search found, since two O atoms can then bond, and not every pair was tried. So the values that this is likeliest to change aren't given, and the others are for the structures that were found.", "The remaining notes are on the crystal's structure and ground state.", "The crystal's relaxation moved far from the starting structure."]}, "run_times": {"this_property": ["Our DFT code, r²SCAN single point (12 atoms, 72 k-points): 22 s on 4 vCPUs (Intel Xeon).", "Our DFT code, HSE06 single point with band energies (12 atoms, 40 k-points, bands at 3 k-points): 31 s on 16 vCPUs (AMD EPYC).", "Our DFT code, r²SCAN single point with band energies (12 atoms, 126 k-points, bands at 4 k-points): 12 s on 4 vCPUs (Intel Xeon).", "Our DFT code, r²SCAN DFPT Γ-point phonons, permittivity and Born charges with their ground state (12 atoms, 72 k-points, further k-points of its own for the field's response): 23 s on 16 vCPUs (AMD EPYC).", "pydefect, finite-size charge corrections, 29 runs: 2 to 4 s each on 4 vCPUs (AMD EPYC), summing to 86 s.", "Our DFT code, r²SCAN single point, 7 runs (72 atoms, 1 k-point): from 22 s (charged cell) to 57 s (spin-polarised, charged cell) on 4 vCPUs (Intel Xeon), summing to 3.8 min.", "Our DFT code, r²SCAN single point with band energies (12 atoms, 126 k-points, bands at 16 k-points): 18 s on 4 vCPUs (Intel Xeon).", "Its runs, timed or not, include those on the perfect crystal, and any on an element, but not those behind its hull of competing phases."]}}